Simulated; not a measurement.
{"formula": "Ni5Pt3", "space_group": "P4/mmm", "property": "band gap", "method": {"name": "HSE06, without phonons or spin–orbit coupling", "program": "dft", "known_error": "In our tests HSE06 closed several narrow gaps, of up to 0.3 eV, and an optical one of 0.75 eV. A zero can also be false where the real crystal has a lower symmetry."}, "notes": ["The remaining notes are on the crystal's structure and ground state.", "r²SCAN can give a metal moments that are too large, or that the real one lacks, and can choose the wrong order."], "caution": "The crystal's structure or ground state is in some doubt; see the notes after the results.", "structure": {"cell": {"a": 2.68, "c": 13.931}, "sites": [["Ni", "1a", 0, 0, 0], ["Ni", "2g", 0, 0, 0.2601], ["Ni", "2h", 0.5, 0.5, 0.37], ["Pt", "1b", 0, 0, 0.5], ["Pt", "2h", 0.5, 0.5, 0.1299]], "relaxed_in": "r²SCAN", "starting_structure": "a calculated one from the Alexandria database"}, "values": {"band_gap_eV": 0.0}, "ground_state": {"method": "r²SCAN", "program": "dft", "energy_above_hull_meV_per_atom": 37, "band_gap_eV": 0.0, "band_gap_with_spin_orbit_eV": 0.0, "magnetic_order": "ferromagnetic"}, "notes_on_the_results": {"notes": ["Neither spin has a gap at the Fermi level in HSE06.", "The remaining notes are on the crystal's structure and ground state.", "Another structure of this formula, one from Alexandria in space group Cmmm, lies 23 meV per atom below the crystal."]}, "run_times": {"this_property": ["HSE06 single point with band energies (8 atoms, 162 k-points, bands at 10 k-points, spin-polarised): 7.6 min on 16 vCPUs (AMD EPYC).", "HSE06 single point (8 atoms, 162 k-points, spin-polarised): 1.8 min on 16 vCPUs (AMD EPYC).", "Together these used 2.5 vCPU-hours."]}}